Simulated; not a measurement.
{"formula": "RbAg2MoBr8", "space_group": "P-1", "property": "Bader charges", "method": {"name": "r²SCAN+U+rVV10 (U = 2.7 eV on Mo), with Bader's analysis of the density", "program": "our DFT code", "known_error": "In our tests on over 100 crystals, our DFT code's and VASP's mean charges of an element differed by 0.01 e in the median, and by about 0.3 e at most, in perchlorates, where our DFT code's match a calculation with all the electrons."}, "notes": ["Sites are numbered by element in the order of the structure's list, and are given only where an element's atoms differ by 0.05 e or more.", "A Bader charge is not an oxidation state: in a salt it's usually smaller, and in an alloy it also counts how the atoms share the space.", "Our own script averages the atoms' charges, and gives any maximum of the density on a bond between two like atoms of a non-metal or metalloid to those atoms.", "Electrons between the atoms, as in an electride, count as an atom's unless the density has a maximum there.", "The remaining notes are on the crystal's structure and ground state.", "r²SCAN+U+rVV10 can choose the wrong magnetic order, or give one to a crystal that really has none."], "caution": "The crystal's structure or ground state is in some doubt; see the notes after the results.", "values": {"mean_charges_e": {"Rb": 0.86, "Ag": 0.6, "Mo": 1.6, "Br": -0.46}, "charges_of_unlike_sites_e": {"Br1": -0.56, "Br2": -0.5, "Br3": -0.43, "Br4": -0.34}, "mean_basin_volumes_Å3": {"Rb": 27.9, "Ag": 20.4, "Mo": 14.4, "Br": 32.9}}, "structure": {"cell": {"a": 6.817, "b": 6.326, "c": 8.276, "alpha": 78.01, "beta": 84.77, "gamma": 84.9}, "sites": [["Rb", "1a", 0, 0, 0], ["Ag", "2i", 0.4548, 0.5072, 0.7562], ["Mo", "1g", 0, 0.5, 0.5], ["Br", "2i", 0.0373, 0.567, 0.793], ["Br", "2i", 0.1687, 0.845, 0.3763], ["Br", "2i", 0.3432, 0.2785, 0.5239], ["Br", "2i", 0.4976, 0.2181, 0.047]], "relaxed_in": "r²SCAN+U+rVV10 (U = 2.7 eV on Mo)", "starting_structure": "a calculated one from the Alexandria database"}, "ground_state": {"method": "r²SCAN+U+rVV10", "program": "our DFT code", "energy_above_hull_meV_per_atom": 71, "magnetic_order": "ferromagnetic", "kind_of_order_is_decided_in_this_method": false}, "notes_on_the_results": {"notes": ["The remaining notes are on the crystal's structure and ground state.", "The crystal's relaxation moved far from the starting structure.", "Started from a learned potential's guess instead, DFT relaxes the crystal into another form, with space group P-1 and 30.44 Å³ per atom, which is 13 meV per atom lower, and which the energy above the hull doesn't count.", "The magnetic order is undecided, since the lowest states are too close to rank with confidence.", "The crystal comes out as a metal with its U, which suits insulators: a U favours moments, and an order of charges or orbitals that would open a gap can be missed."]}, "run_times": {"this_property": ["Our DFT code, r²SCAN+U+rVV10 single point with Bader charges (12 atoms, 320 k-points, spin-polarised): 2.4 min on 16 vCPUs (Intel Xeon)."]}}